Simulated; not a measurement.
{"material": "amorphous Hf₅₄Si₃₉Al₇ oxynitride with 50% N", "nominal_atomic_percent": {"Al": 2.72, "Hf": 21.0, "N": 30.56, "O": 30.56, "Si": 15.16}, "how_its_cells_were_made": "The learned potential PET-MAD-S 1.6 cooled 6 melts of about 100 atoms (starting temperature 4300 to 4400 K) at 95 to 97 K/ps, with its pressure corrected to DFT's, to 45% of their starting temperature, and then to 300 K in a few ps. VASP, in r²SCAN+rVV10 without spin, then relaxed each glass's atoms and volume at 0 K. Springs kept the hot anions from pairing. So fast a quench leaves more disorder than a real glass has, and the composition may really crystallise or unmix.", "cells": 6, "density": {"method": "The volume that VASP's r²SCAN+rVV10 gave after the learned potential's quench.", "known_error": "It was 4% from the measured density (root mean square) in 45 oxide glasses and dense films.", "g_per_cm3": 7.08}, "thermal_conductivity": {"method": "Calculated by the harmonic theory of Allen and Feldman, in r²SCAN+rVV10 without spin, by our plane-wave PAW DFT code. That relaxed each cell's atoms again at its volume, to 0.003 eV/Å, and found its force constants by perturbation theory, at 500 eV and Γ. They were interpolated to 4×4×4 wavevectors, with the long-ranged forces of the Born charges. A mode's diffusivity sums its couplings to the others by the heat flux, and we gave that sum's delta function a Gaussian's standard deviation of 1.4 meV, which is four spacings of the lower half of the modes. The modes have Bose–Einstein statistics, and the structure is frozen at every temperature. Anharmonicity, the long free paths of sound waves, any electrons' heat and a film's interfaces are left out.", "known_error": "It usually reads low, and it failed its check on films. For about 55 bulk oxide glasses at room temperature, it gave a median 0.8 of the measured value, and 0.65 to 1.1 for eight in ten. About a quarter of those were measured as diffusivities, which we multiplied by our own heat capacities. For 19 oxide and nitride films the median was 0.8 too, but that range was 0.5 to 1.6, and it predicted the changes between one laboratory's films no better than assuming none. In–Zn and In–Ga–Zn oxides read 0.45 to 0.75, and no oxide of Hf or Zr could be checked. Other temperatures are nearly unchecked, and the cold values can be much lower still, as Si₃N₄'s was at 100 K.", "numerical_tests": "In tests on three to fourteen oxide cells each, other k-points, a higher cutoff or HSE06 moved the value at 300 K by under 2%. Twice the atoms moved Al₂O₃'s by 2%, and SiO₂'s by −1 ± 8%. VASP's force constants, with our own sum, agreed within 3% in two cells.", "cautions": ["Some of these results are doubtful; see the notes after them."], "at_300_k_w_per_m_k": 0.701, "its_standard_error_over_the_cells": 0.01, "by_cell_at_300_k_w_per_m_k": {"1": 0.734, "2": 0.72, "3": 0.667, "4": 0.675, "5": 0.685, "6": 0.727}, "thermal_diffusivity_at_300_k_mm2_per_s": 0.306, "by_temperature_w_per_m_k": {"100 K": 0.322, "150 K": 0.452, "200 K": 0.557, "250 K": 0.639, "300 K": 0.701, "400 K": 0.786, "500 K": 0.837, "600 K": 0.869}, "notes_on_the_results": {"cautions": ["In cells 4 and 5, some interpolated modes away from Γ are imaginary, and are left out."]}}, "minimum_thermal_conductivity": {"method": "Cahill and Pohl's formula, for comparison, with the speeds of sound from Voigt's averages of VASP's r²SCAN+rVV10 elastic constants. For those a learned potential proposed how the ions follow a strain.", "known_error": "For about 75 oxides and nitrides, the value at 300 K was a median 1.0 times the measured one, and 0.7 to 1.6 for eight in ten. Such cells' Young's moduli average about a fifth under the measured ones, so the speeds are probably a tenth low.", "longitudinal_and_transverse_speeds_km_per_s": [5.32, 2.87], "at_300_k_w_per_m_k": 1.0, "at_high_temperature_w_per_m_k": 1.2}, "thermodynamics": {"method": "Our harmonic sums over the same r²SCAN+rVV10 modes of our DFT code, at constant volume.", "known_error": "They weren't checked against measurements. They leave out anharmonicity, expansion, the glass transition and the configurational entropy.", "heat_capacity_j_per_g_k": {"100 K": 0.124, "150 K": 0.188, "200 K": 0.243, "250 K": 0.288, "300 K": 0.324, "400 K": 0.373, "500 K": 0.405, "600 K": 0.425}, "vibrational_entropy_at_300_k_j_per_k_and_mole_of_atoms": 16.8, "zero_point_energy_mev_per_atom": 85.1}, "vibrations": {"method": "Our sums over the same harmonic r²SCAN+rVV10 modes and Allen–Feldman diffusivities of our DFT code, with the cells pooled. A participation ratio is 1 where all atoms share a mode's energy equally.", "known_error": "They weren't checked against measurements. In four cells of various glasses, VASP's wavenumbers agreed within about 5 cm⁻¹ (root mean square). So small a cell describes the lowest band poorly, and overstates a localised mode's participation ratio.", "columns": ["per cent of the modes", "their mean diffusivity in mm²/s", "per cent of the conductivity at 300 K", "their mean participation ratio at Γ", "per cent of the infrared intensity at Γ, by the Born charges of every cell"], "by_wavenumber_per_cm": {"0 to 100": [7.9, 0.534, 20.3, 0.17, 0.7], "100 to 200": [15.1, 0.316, 22.3, 0.23, 3.3], "200 to 300": [12.3, 0.274, 14.4, 0.35, 7.6], "300 to 400": [12.3, 0.278, 13.2, 0.35, 10.2], "400 to 500": [12.2, 0.275, 11.2, 0.33, 13.2], "500 to 600": [10.7, 0.27, 8.1, 0.3, 15.0], "600 to 700": [7.6, 0.271, 4.7, 0.25, 11.1], "700 to 800": [6.7, 0.211, 2.6, 0.2, 11.4], "800 to 900": [6.0, 0.184, 1.6, 0.15, 10.4], "900 to 1000": [5.6, 0.182, 1.1, 0.12, 10.1], "1000 to 1100": [3.0, 0.16, 0.4, 0.07, 5.2], "1100 to 1200": [0.8, 0.058, 0.0, 0.02, 1.7], "1200 to 1300": [0.1, 0.015, 0.0, 0.02, 0.1]}}, "dielectric_response": {"method": "Perturbation theory in r²SCAN+rVV10 by our DFT code, on a shifted 2×2×2 mesh, with the ions' part from the harmonic modes at Γ. One soft mode can dominate that part in a cell, so these are medians over every cell.", "known_error": "These weren't themselves checked against measurements. In 356 oxide cells both constants were a median 2% above those of a method in VASP, whose static constant erred by about 25% against measured oxides. That one was 1.6 to 1.8 times too high for five of nine films with much La or Zr, and only 0.4 to 0.6 of the four highest measured constants, those of Nb₂O₅, SrTa₂O₆, LaLuO₃ and a bismuth borate.", "electronic_dielectric_constant": 4.76, "static_dielectric_constant": 16.6, "mean_born_charges_e": {"Al": 3.02, "Hf": 4.73, "N": -2.82, "O": -2.39, "Si": 3.39}}, "run_times": ["r²SCAN+rVV10 relaxation, perturbation theory with a field and Allen–Feldman sums in our DFT code, 6 runs (98 to 103 atoms): 577 to 809 s each on 16 vCPUs (AMD EPYC)."]}